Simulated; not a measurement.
{"formula": "BaNiSe2", "space_group": "P4/nmm", "property": "altermagnetism and spin splitting", "method": {"name": "r²SCAN", "program": "dft", "known_error": "Its classing of a given order agreed with a second analysis for all 137 antiferromagnets in our tests, so it is as sure as the calculated order and structure."}, "notes": ["In the calculated order, spins are opposed in half of the Ni–Ni pairs at 3.66 Å and in all at 4.66 Å. The real crystal's pattern can be another.", "The remaining notes are on the crystal's structure and ground state.", "Without a U, r²SCAN can turn an insulating sulfide or selenide with moments into a metal, as r²SCAN did GaV₄S₈ in our tests, though most such metals had no gap in HSE06 either.", "r²SCAN can give a metal moments that are too large, or that the real one lacks, and can choose the wrong order."], "caution": "The crystal's structure or ground state is in some doubt; see the notes after the results.", "values": {"is_altermagnet": false, "largest_spin_moment_within_a_sphere_μB": 0.95}, "structure": {"origin_choice": 2, "cell": {"a": 4.659, "c": 9.276}, "sites": [["Ba", "2c", 0.25, 0.25, 0.3014], ["Ni", "2c", 0.25, 0.25, 0.9136], ["Se", "2a", 0.75, 0.25, 0], ["Se", "2c", 0.25, 0.25, 0.6538]], "relaxed_in": "r²SCAN", "starting_structure": "a calculated one from the Open Quantum Materials Database"}, "ground_state": {"method": "r²SCAN", "program": "dft", "energy_above_hull_meV_per_atom": 35, "magnetic_order": "antiferromagnetic"}, "notes_on_the_results": {"notes": ["It isn't an altermagnet, since a translation takes one spin's atoms to the other's, which makes the two spins' bands the same at every k-point. None of the orders that were searched is one.", "The remaining notes are on the crystal's structure and ground state.", "In its magnetic order, a distortion strains the crystal by up to 0.3%, which is averaged out in the structure that is given."]}}